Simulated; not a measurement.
{"formula": "CdSiP2", "space_group": "I-42d", "property": "the electronic and static permittivities, Born charges and optical vibrations at Γ", "method": {"name": "the dielectric response, starting from the crystal as relaxed in HSE06", "program": "our DFT code", "run_in": "HSE06", "as_run": ["Our DFT code calculated the response to a field and the vibrations at Γ by perturbation theory in HSE06, for the relaxed crystal. The force constants come from a coarser k-mesh than usual, and are corrected by the change that r²SCAN shows between the two."], "by_quantity": ["birefringence: HSE06, of the electrons alone, at long wavelengths; in size", "refractive index: HSE06, of the electrons alone, at long wavelengths"], "in_general": "Perturbation theory gives the electronic permittivity and, except in most magnets, the Born charges. Where it can't take the ground state's functional, another stands in. Harmonic vibrations give the ions' part. Against measurements, r²SCAN's electronic permittivity was typically 5% off (HSE06's 2%), at worst 31% high or 66% low, and the top frequency 3%. Across 120 crystals, r²SCAN's static permittivity was typically 4% off below 20, and 21% above. Our DFT code gives the electrons' response and force constants. A repeat uses VASP. Our own scripts take slopes where runs give only forces or Berry phases, impose symmetry and sum rules, find the modes, and apply Gonze and Lee's formulas."}, "notes": ["Our DFT code calculated the response to a field and the vibrations at Γ by perturbation theory in HSE06, for the relaxed crystal. The force constants come from a coarser k-mesh than usual, and are corrected by the change that r²SCAN shows between the two."], "structure": {"cell": {"a": 5.692, "c": 10.489}, "sites": [["Cd", "4a", 0, 0, 0], ["Si", "4b", 0, 0, 0.5], ["P", "8d", 0.2967, 0.25, 0.125]], "relaxed_in": "HSE06", "starting_structure": "a calculated one from the Open Quantum Materials Database"}, "values": {"electronic_permittivity": 8.99, "static_permittivity": 11.4, "refractive_index": 2.998, "birefringence": 0.045, "lowest_optical_vibration_at_Γ_in_cm⁻¹": 71, "highest_vibration_at_Γ_without_the_longitudinal_shift_in_cm⁻¹": 490, "highest_vibration_at_Γ_with_the_longitudinal_shift_in_cm⁻¹": 515}, "notes_on_the_results": {"notes": ["Electronic permittivity ε∞, with the ions held: 9.08 in the plane of a and b and 8.81 along c, with a mean of 8.99. Well below the gap and above the vibrations, the mean gives a refractive index of 2.998, and the birefringence is 0.045, with the lower index for a field along c.", "Born charges in e, as means over directions: Cd +2.02 (principal values +1.68, +2.19 and +2.19), Si +2.30, P −2.16 (principal values −2.46, −2.15 and −1.87).", "Static permittivity, with the ions free and the cell held: 11.6 in the plane of a and b and 11.0 along c, with a mean of 11.4. Of the 2.40 that the ions add to the mean, 0.57 comes from the vibration at 490 cm⁻¹ (kinetic energy 53% Si and 47% P), 0.55 from that at 155 cm⁻¹ (36% Cd, 33% P and 30% Si) and 0.38 from that at 299 cm⁻¹ (85% P). The polar vibrations' mean frequency, weighted by what each adds and taken over inverse squares, is 234 cm⁻¹. That leaves out those under 112 cm⁻¹, which together add only 0.02.", "Optical vibrations at Γ, without the longitudinal shift, in cm⁻¹: 71* (×2), 90, 112*, 155* (×2), 252* (×2), 281* (×2), 297, 299*, 318, 326, 388, 450, 455* (×2), 490* (×2), 490*. Those marked * are infrared-active. The lowest one's kinetic energy is 83% Cd and 15% P, and the highest one's 55% P and 45% Si. With the field that a long polar wave brings, the highest frequency in any direction is 515 cm⁻¹, and that vibration's kinetic energy is 54% Si and 45% P."]}, "run_times": {"this_calculation": ["Our DFT code, HSE06 DFPT Γ-point phonons with their ground state (8 atoms, 75 k-points): 3.0 min on 32 vCPUs (Intel Xeon).", "Our DFT code, r²SCAN DFPT Γ-point phonons with their ground state, 2 runs (8 atoms): 9 s (75 k-points) and 16 s (5×5×5 k-mesh) on 16 vCPUs (AMD EPYC).", "Our DFT code, HSE06 single point (8 atoms, 3×3×3 k-mesh): 11 s on 16 vCPUs (Intel Xeon).", "Our DFT code, HSE06 DFPT permittivity and Born charges with their ground state (8 atoms, 3×3×3 k-mesh, 4×4×4 k-mesh for the field's response in a reduced basis, 3×3×3 k-mesh for the exact exchange in that response): 7.1 min on 16 vCPUs (Intel Xeon).", "Together these used 3.6 vCPU-hours."]}}